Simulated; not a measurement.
{"formula": "KCo5Se8", "space_group": "C2/m", "property": "spin–orbit splittings at the band edges", "method": {"name": "r²SCAN with spin–orbit coupling", "program": "dft", "known_error": "In our tests on 11 semiconductors with no atom heavier than tellurium, r²SCAN's split-off energies were typically 5% under the measured ones (in Carrier and Wei, arXiv:cond-mat/0403409), while its gaps are usually too narrow, and its spin splittings have had only one test against measurement (Sakano et al., arXiv:1205.3005)."}, "notes": ["The bands, and so the gap, were made self-consistent with spin–orbit coupling, with no atom moved."], "caution": "The crystal's structure or ground state is in some doubt; see the notes after the results.", "structure": {"cell": {"a": 18.247, "b": 3.528, "c": 8.505, "beta": 105.93}, "sites": [["K", "2a", 0, 0, 0], ["Co", "2d", 0, 0.5, 0.5], ["Co", "4i", 0.1596, 0, 0.4785], ["Co", "4i", 0.2041, 0, 0.8245], ["Se", "4i", 0.0758, 0, 0.642], ["Se", "4i", 0.2608, 0, 0.3462], ["Se", "4i", 0.3241, 0, 0.0161], ["Se", "4i", 0.4138, 0, 0.6674]], "relaxed_in": "r²SCAN", "starting_structure": "a calculated one from the Alexandria database"}, "values": {"r²SCAN_gap_without_the_coupling_eV": 0.09, "r²SCAN_gap_with_the_coupling_eV": 0.0}, "ground_state": {"method": "r²SCAN", "program": "dft", "energy_above_hull_meV_per_atom": 21, "magnetic_order": "none"}, "notes_on_the_results": {"notes": ["With the coupling any gap is under 0.05 eV in this functional, so there are no band edges to tell of.", "HSE06 with the coupling keeps a gap, of 0.46 eV.", "The remaining notes are on the crystal's structure and ground state.", "In r²SCAN, a gap as narrow as this crystal's is often half the real one, or less."]}, "run_times": {"this_property": ["r²SCAN+SOC single point with band energies (14 atoms, 64 k-points, with a search for the band edges over many further k-points): 51 s on 16 vCPUs (Intel Xeon)."]}}